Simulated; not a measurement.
{"formula": "Ag2AuF8", "space_group": "C2/m", "property": "Bader charges", "method": {"name": "r²SCAN, with Bader's analysis of the density", "program": "our DFT code", "known_error": "In our tests on over 100 crystals, our DFT code's and VASP's mean charges of an element differed by 0.01 e in the median, and by about 0.3 e at most, in perchlorates, where our DFT code's match a calculation with all the electrons."}, "notes": ["Sites are numbered by element in the order of the structure's list, and are given only where an element's atoms differ by 0.05 e or more.", "A Bader charge is not an oxidation state: in a salt it's usually smaller, and in an alloy it also counts how the atoms share the space.", "Our own script averages the atoms' charges, and gives any maximum of the density on a bond between two like atoms of a non-metal or metalloid to those atoms.", "Electrons between the atoms, as in an electride, count as an atom's unless the density has a maximum there.", "The values leave out spin–orbit coupling."], "caution": "The crystal's structure or ground state is in some doubt; see the notes after the results.", "values": {"mean_charges_e": {"Ag": 1.22, "Au": 2.05, "F": -0.56}, "charges_of_unlike_sites_e": {"F1": -0.54, "F2": -0.62, "F3": -0.54}, "mean_basin_volumes_Å3": {"Ag": 15.9, "Au": 12.3, "F": 14.4}}, "structure": {"cell": {"a": 10.054, "b": 7.391, "c": 4.304, "beta": 93.22}, "sites": [["Ag", "4i", 0.3761, 0, 0.7346], ["Au", "2a", 0, 0, 0], ["F", "4i", 0.1625, 0, 0.7623], ["F", "4i", 0.3927, 0, 0.2402], ["F", "8j", 0.0882, 0.1919, 0.2431]], "relaxed_in": "r²SCAN", "starting_structure": "a calculated one from the Alexandria database"}, "ground_state": {"method": "r²SCAN", "program": "our DFT code", "energy_above_hull_meV_per_atom": 44, "magnetic_order": "none"}, "notes_on_the_results": {"notes": ["The remaining notes are on the crystal's structure and ground state.", "The ground state's Fermi level lies about 0.4 eV below a gap of about 0.3 eV, with 1 hole between them for every 11 atoms.", "By the formula's charges, there are holes on its Ag or its anions, which r²SCAN may spread too far. So the real crystal may have moments or a gap, as most other salts with such holes do in our calculations."]}, "run_times": {"this_property": ["Our DFT code, r²SCAN single point with Bader charges (11 atoms, 576 k-points): 12 s on 16 vCPUs (AMD EPYC)."]}}